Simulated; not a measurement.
{"formula": "RbK4H5", "space_group": "C2/m", "property": "relaxed structure and formation energy", "method": {"name": "r²SCAN", "program": "dft", "known_error": "On compounds other than oxides and halides in our tests, it missed measured formation enthalpies by 0.06 eV per atom and volumes by 1.6% on average. Its competing phases and elements may have used any of our builds. Put on one zero, their energies agreed within 0.13 meV per atom in nine of ten, but about one magnetic run in fifty ended in another state."}, "notes": ["A learned potential took the relaxation's first steps, and DFT finished it. No distortion of lower symmetry was looked for, except any that an order of spins or orbitals brings, so the crystal may be unstable against one.", "The hull is built from a list of measured and predicted phases of these elements, in the same method. Most of those were relaxed by a learned potential and then loosely by DFT, which in a few left the potential's cell as it was.", "The formation energy leaves out zero-point energy, which matters with so much hydrogen.", "A label such as K1 counts that element's sites, in the structure's order.", "The formation energy is relative to bcc Rb, bcc K and H₂ molecules.", "Our list of phases has no other structure of this formula, so none was compared.", "The gap in r²SCAN is typically 20 to 30% too narrow, by our tests."], "values": {"formation_energy_eV_per_atom": -0.281, "energy_above_hull_meV_per_atom": 3, "cohesive_energy_eV_per_atom": 1.86, "band_gap_eV": 3.72, "gap_is_direct": true, "least_direct_gap_eV": 3.72, "density_g_per_cm3": 1.74, "volume_Å3_per_atom": 23.52, "magnetic_order": "none", "dimensions_of_bonding": 3, "is_polar": false, "nearest_neighbours_Å": {"K–H": 2.79, "Rb–H": 2.92}, "neighbours": {"Rb": "6 H (2 at 2.92 and 4 at 2.94 Å) [RbH₆ octahedron]", "K1": "6 H at 2.80 to 2.90 Å [KH₆ octahedron]", "K2": "6 H at 2.79 to 2.88 Å [KH₆ octahedron]", "H1": "6 K at 2.85 Å", "H2": "5 K (1 at 2.79 and 4 at 2.87 Å) and 1 Rb at 2.92 Å", "H3": "4 K (2 at 2.80, 1 at 2.88 and 1 at 2.90 Å) and 2 Rb at 2.94 Å"}, "lowest_mixture_of_other_formulas": [{"formula": "KH", "space_group": "Fm-3m", "share_of_atoms": 0.8, "formation_energy_eV_per_atom": -0.292, "structure_is_from": "the Materials Project"}, {"formula": "RbH", "space_group": "Fm-3m", "share_of_atoms": 0.2, "formation_energy_eV_per_atom": -0.257, "structure_is_from": "the Materials Project"}], "energy_above_that_mixture_meV_per_atom": 3}, "structure": {"cell": {"a": 13.44, "b": 4.047, "c": 9.935, "beta": 119.48}, "sites": [["Rb", "2a", 0, 0, 0], ["K", "4i", 0.1994, 0, 0.7974], ["K", "4i", 0.3998, 0, 0.5968], ["H", "2c", 0, 0, 0.5], ["H", "4i", 0.203, 0, 0.3066], ["H", "4i", 0.3954, 0, 0.106]], "relaxed_in": "r²SCAN", "before_relaxation": {"source": "a calculated one from the Alexandria database", "space_group": "C2/m", "cell": {"a": 13.376, "b": 4.032, "c": 9.888, "beta": 119.44}, "sites": [["Rb", "2a", 0, 0, 0], ["K", "4i", 0.199, 0, 0.7969], ["K", "4i", 0.3996, 0, 0.5963], ["H", "2c", 0, 0, 0.5], ["H", "4i", 0.2027, 0, 0.3062], ["H", "4i", 0.3954, 0, 0.1055]]}}, "notes_on_the_results": {"notes": ["The relaxed crystal is itself among the listed phases, one from Alexandria.", "No moments survive from a start with parallel spins.", "The band gap is direct, at the zone-boundary point k = (0, 0, 0.5). The conduction bands are as low at the zone-boundary point k = (0.5, 0.5, −0.5), to within 0.01 eV. Here k is in the reciprocal axes of the conventional cell."]}, "run_times": {"relaxation_and_ground_state": ["The learned potential PET-MAD, first guess at the structure, which DFT may not use (10 atoms): 9 s on 4 vCPUs (AMD EPYC).", "r²SCAN single point (10 atoms, 48 k-points, spin-polarised): 9 s on 4 vCPUs (AMD EPYC).", "r²SCAN relaxation (10 atoms, 48 k-points, 5 steps): 9 s on 4 vCPUs (AMD EPYC).", "r²SCAN relaxation (10 atoms, 180 k-points, 2 steps): 5 s on 16 vCPUs (AMD EPYC).", "r²SCAN single point with band energies (10 atoms, 48 k-points, bands at 90 k-points): 6 s on 16 vCPUs (AMD EPYC).", "r²SCAN single point with band energies (10 atoms, 48 k-points, bands at 56 k-points): 11 s on 4 vCPUs (AMD EPYC).", "Together these used 5.5 vCPU-minutes."]}}